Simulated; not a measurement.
{"formula": "MgFe2Rh3", "space_group": "P4/mmm", "property": "Bader charges", "method": {"name": "r²SCAN, with Bader's analysis of the density", "program": "our DFT code", "known_error": "In our tests on over 100 crystals, our DFT code's and VASP's mean charges of an element differed by 0.01 e in the median, and by about 0.3 e at most, in perchlorates, where our DFT code's match a calculation with all the electrons."}, "notes": ["Sites are numbered by element in the order of the structure's list, and are given only where an element's atoms differ by 0.05 e or more.", "A Bader charge is not an oxidation state: in a salt it's usually smaller, and in an alloy it also counts how the atoms share the space.", "Our own script averages the atoms' charges, and gives any maximum of the density on a bond between two like atoms of a non-metal or metalloid to those atoms.", "Electrons between the atoms, as in an electride, count as an atom's unless the density has a maximum there.", "The remaining notes are on the crystal's structure and ground state.", "r²SCAN can give a metal moments that are too large, or that the real one lacks, and can choose the wrong order."], "caution": "The crystal's structure or ground state is in some doubt; see the notes after the results.", "values": {"mean_charges_e": {"Mg": 1.58, "Fe": 0.7, "Rh": -0.99}, "charges_of_unlike_sites_e": {"Rh1": -0.64, "Rh2": -1.17}, "mean_basin_volumes_Å3": {"Mg": 5.2, "Fe": 10.3, "Rh": 19.2}}, "structure": {"cell": {"a": 3.021, "c": 9.136}, "sites": [["Mg", "1a", 0, 0, 0], ["Fe", "2g", 0, 0, 0.3339], ["Rh", "1d", 0.5, 0.5, 0.5], ["Rh", "2h", 0.5, 0.5, 0.1824]], "relaxed_in": "r²SCAN", "starting_structure": "a calculated one from the Alexandria database"}, "ground_state": {"method": "r²SCAN", "program": "our DFT code", "energy_above_hull_meV_per_atom": 0, "magnetic_order": "ferromagnetic"}, "notes_on_the_results": {"notes": ["The remaining notes are on the crystal's structure and ground state.", "The ground state leaves out spin–orbit coupling, which is strong on Rh, and can change or remove the moments, and with them the order and any gap."]}, "run_times": {"this_property": ["Our DFT code, r²SCAN single point with Bader charges (6 atoms, 1,024 k-points, spin-polarised): 48 s on 4 vCPUs (AMD EPYC)."]}}